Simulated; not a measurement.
{"formula": "GeV3O9", "space_group": "Cc", "property": "piezoelectric response", "method": {"name": "r²SCAN+U (U = 1 eV on V), from the Berry phases and stresses of strained cells, the Born charges and the vibrations at Γ, at 0 K, with those charges from Berry phases, and with the electronic permittivity in HSE06, in its magnetic order", "program": "dft", "known_error": "In our tests of r²SCAN on three crystals like wurtzite, d₃₃ was 2 to 20% from the measured one, and a soft crystal's coefficients, or those whose electrons' and atoms' parts largely cancel, can be much further off; none of those tests was on a magnet."}, "notes": ["Perturbation theory here doesn't take r²SCAN with spin, so the electronic permittivity, on which k² and g rest in part, is HSE06's. In our tests HSE06's electronic permittivity was 5% below the measured one in MnO, and 7 to 25% below PBEsol+U's in four oxides.", "The coefficients are the independent ones of one domain, in Voigt's notation, with x along a and y in the plane of a and b. e is for a held strain, and d for a free crystal. Both change sign in the inverted crystal.", "The remaining notes are on the crystal's structure and ground state.", "r²SCAN+U can choose the wrong magnetic order, or give one to a crystal that really has none.", "A U can give moments to a compound with one d electron that really has none, as it does the metal SrVO₃, and VO₂, whose ions really pair."], "caution": "Some of these results are doubtful; see the notes after them.", "values": {"largest_longitudinal_e_C_per_m2": 0.14, "largest_longitudinal_d_pC_per_N": 2.2, "largest_shear_d_pC_per_N": 2.7, "size_of_hydrostatic_d_pC_per_N": 1.3, "largest_longitudinal_g_mV_m_per_N": 26.2, "largest_thickness_coupling_k2_percent": 0.3, "largest_shear_thickness_coupling_k2_percent": 0.3, "largest_clamped_film_e31f_C_per_m2": 0.11, "largest_harvesting_figure_GPa": 0.14, "e_C_per_m2": {"e11": -0.13, "e12": 0.01, "e13": -0.02, "e15": -0.02, "e24": 0.01, "e26": 0.04, "e31": -0.05, "e32": -0.03, "e33": 0.07, "e35": 0.05}, "d_pC_per_N": {"d11": -2.1, "d12": 1.0, "d13": -0.2, "d15": -1.0, "d24": 0.3, "d26": 0.9, "d31": -0.5, "d32": -0.5, "d33": 1.0, "d35": 0.7}, "elastic_constants_GPa": {"C11": 86.6, "C12": 42.4, "C13": 15.6, "C22": 113, "C23": 39.3, "C33": 82.0, "C44": 19.8, "C55": 46.8, "C66": 44.7, "C15": -12.4, "C25": 3.5, "C35": 11.5, "C46": 1.3}}, "structure": {"cell": {"a": 13.851, "b": 6.866, "c": 9.884, "beta": 126.35}, "sites": [["Ge", "4a", 0, 0.2456, 0], ["V", "4a", 0.1199, 0.4023, 0.8116], ["V", "4a", 0.2525, 0.0196, 0.7529], ["V", "4a", 0.3738, 0.3994, 0.6811], ["O", "4a", 0.0108, 0.3586, 0.8379], ["O", "4a", 0.0848, 0.4554, 0.1475], ["O", "4a", 0.144, 0.1157, 0.0877], ["O", "4a", 0.188, 0.1707, 0.8139], ["O", "4a", 0.2508, 0.499, 0.504], ["O", "4a", 0.3257, 0.1645, 0.6955], ["O", "4a", 0.3542, 0.1287, 0.4131], ["O", "4a", 0.4156, 0.4678, 0.3511], ["O", "4a", 0.4866, 0.3719, 0.661]], "relaxed_in": "r²SCAN+U (U = 1 eV on V)", "starting_structure": "a calculated one from the Alexandria database"}, "ground_state": {"method": "r²SCAN+U", "program": "dft", "energy_above_hull_meV_per_atom": 56, "magnetic_order": "ferromagnetic", "kind_of_order_is_decided_in_this_method": false}, "notes_on_the_results": {"notes": ["Those differ slightly, which adds to the error of any difference between the runs, and can by itself fail a check.", "The longitudinal e is largest in size along (x, y, z) = (0.99, 0.00, 0.16), at −0.14 C/m². Of that, +0.01 comes from the electrons with the atoms held, and −0.15 from the atoms' shifts, to which the vibration at 770 cm⁻¹ (66% O and 34% V, by kinetic energy) gives −0.19.", "A plate's most nearly longitudinal thickness vibration has a coupling k² of up to 0.3%, with the plate's normal along (x, y, z) = (0.97, 0.00, 0.22). Along it, the static permittivity with the cell held is 9.6, and the stiffness against stretching is 79 GPa. A shear thickness vibration's k² is up to 0.3%, with the normal along (x, y, z) = (0.76, 0.00, 0.65). Its motion is along (x, y, z) = (0.79, 0.00, −0.61), with an e of 0.09 C/m² in size and a stiffness at zero field of 35.9 GPa. The static permittivity along that normal is 9.6.", "In a film that its substrate holds in the plane, the transverse coefficient e₃₁,f, which is the charge on its faces for a stretch in the plane, is up to 0.11 C/m² in size, with the film's normal along (x, y, z) = (−0.74, 0.36, 0.56). With that normal, e₃₁,f is +0.11 C/m² for a stretch along (x, y, z) = (0.63, 0.08, 0.78), against −0.01 for one across that. Of the +0.11, +0.08 comes from the electrons with the atoms held, and +0.03 from the atoms' shifts. The harvesting figure e₃₁,f²/ε is up to 0.14 GPa, with the normal along (x, y, z) = (−0.75, 0.33, 0.57), where the film's relative permittivity is 10.6.", "In size, the largest longitudinal d is 2.2 pC/N, along (x, y, z) = (0.98, 0.00, 0.18). The largest voltage coefficient g of a plate with electrodes on its faces, which is d over the free crystal's permittivity, both along its normal, is 26.2 mV m/N, along (x, y, z) = (0.98, 0.00, 0.19). The largest shear coefficient of any cut is 2.7 pC/N in size, with the field along (x, y, z) = (−0.76, 0.00, 0.65), and the shear in the plane normal to the field. The hydrostatic coefficient, which is the polarisation that an equal pressure on all sides gives, is 1.3 pC/N in size.", "For comparison, the crystal was relaxed again and calculated wholly in PBEsol, with a U of 2.4 eV on V. Its volume there is 1.1% larger. Its gap on the k-mesh is then 0.68 eV. That gives a largest longitudinal e of 0.12 C/m² and d of 2.1 pC/N. That relaxation, and any run in PBEsol with phonons or Berry phases, count in this record's times, but not in its values.", "The remaining notes are on the crystal's structure and ground state.", "The magnetic order is undecided, since the lowest states are too close to rank with confidence."]}, "run_times": {"this_property": ["r²SCAN+U finite-difference Γ-point phonons with their ground state (26 atoms, 72 k-points, spin-polarised): 84 min on 16 vCPUs (AMD EPYC).", "r²SCAN+U single point with Berry-phase polarisation, 79 runs (26 atoms, 6×6×6 k-mesh, spin-polarised): 5.8 to 13 min each on 16 vCPUs (AMD EPYC), summing to 12 h.", "HSE06 single point (26 atoms, 24 k-points, spin-polarised): 12 min on 16 vCPUs (AMD EPYC).", "HSE06 DFPT permittivity and Born charges with their ground state (26 atoms, 24 k-points, spin-polarised): 2.0 h on 32 vCPUs (AMD EPYC).", "r²SCAN+U single point with Berry-phase polarisation, 9 runs (26 atoms, 7×7×7 k-mesh, spin-polarised): 1.9 to 6.7 min each on 16 vCPUs (AMD EPYC), summing to 31 min.", "PBEsol+U single point, 2 runs (26 atoms, 30 k-points, spin-polarised): 36 to 40 s each on 4 vCPUs (Intel Xeon).", "PBEsol+U single point, 2 runs (26 atoms, spin-polarised): 35 s (108 k-points) and 59 s (144 k-points) on 16 vCPUs (AMD EPYC).", "PBEsol+U search for the lowest filling of the orbitals (26 atoms, 12 k-points, spin-polarised, light settings): 25 s on 4 vCPUs (Intel Xeon).", "PBEsol+U relaxation (26 atoms, 60 k-points, spin-polarised, 9 steps): 6 s on one H100 GPU.", "PBEsol+U single point with band energies, 2 runs (26 atoms, 108 k-points, spin-polarised): 45 s (bands at 21 k-points) and 73 s (bands at 109 k-points) on 16 vCPUs (AMD EPYC).", "PBEsol+U DFPT Γ-point phonons, permittivity and Born charges with their ground state (26 atoms, 108 k-points, further k-points of its own for the field's response, spin-polarised): 15 min on 16 vCPUs (AMD EPYC).", "PBEsol+U single point with Berry-phase polarisation, 9 runs (26 atoms, 7×7×7 k-mesh, spin-polarised): 71 s to 3.1 min each on 16 vCPUs (AMD EPYC), summing to 18 min.", "Together these used 294 vCPU-hours and 6 s of an H100."]}}